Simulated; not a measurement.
{"formula": "C30H28N2O14Zn3", "space_group": "P-1", "property": "electric field gradients and quadrupole couplings", "method": {"name": "r²SCAN+rVV10", "program": "dft", "known_error": "In our tests on 74 crystals, 83 quadrupole couplings of various elements lay typically 10% from the measured ones, and within 25% four times in five, though small ones can be far off."}, "notes": ["The gradients are for atoms at rest. Vzz is the tensor's principal value of largest size. A coupling is the size of eQVzz/h, for the isotope's tabulated quadrupole moment Q (Stone, IAEA, INDC(NDS)-0833, 2021). A site's number counts its element's sites in the structure's order.", "Our tests had no ²H, and no ¹⁴N in a molecule. Where water or a CH₃, NH₃ or NH₄ group turns, a measured coupling is an average, and can be far smaller.", "The remaining notes are on the crystal's structure and ground state.", "The gap in r²SCAN+rVV10 is typically 20 to 30% too narrow, by our tests."], "caution": "Some of these results are doubtful; see the notes after them.", "values": {"sites": {"N": {"Vzz_1e21_V_per_m2": -4.39, "asymmetry": 0.16, "Vzz_axis": "at 90° to its shortest bond (to C)", "isotope": "14N", "quadrupole_coupling_size_MHz": 2.17, "highest_NQR_line_MHz": 1.71}, "H1": {"Vzz_1e21_V_per_m2": 2.67, "asymmetry": 0.1, "isotope": "2H", "quadrupole_coupling_size_MHz": 0.185, "highest_NQR_line_MHz": 0.143}, "H2": {"Vzz_1e21_V_per_m2": 2.66, "asymmetry": 0.12, "isotope": "2H", "quadrupole_coupling_size_MHz": 0.184, "highest_NQR_line_MHz": 0.143}, "H3": {"Vzz_1e21_V_per_m2": 2.95, "asymmetry": 0.07, "isotope": "2H", "quadrupole_coupling_size_MHz": 0.204, "highest_NQR_line_MHz": 0.156}, "H4": {"Vzz_1e21_V_per_m2": 2.82, "asymmetry": 0.04, "isotope": "2H", "quadrupole_coupling_size_MHz": 0.195, "highest_NQR_line_MHz": 0.148}, "H5": {"Vzz_1e21_V_per_m2": 2.87, "asymmetry": 0.04, "isotope": "2H", "quadrupole_coupling_size_MHz": 0.198, "highest_NQR_line_MHz": 0.15}, "H6": {"Vzz_1e21_V_per_m2": 2.66, "asymmetry": 0.08, "isotope": "2H", "quadrupole_coupling_size_MHz": 0.184, "highest_NQR_line_MHz": 0.142}, "H7": {"Vzz_1e21_V_per_m2": 2.87, "asymmetry": 0.03, "isotope": "2H", "quadrupole_coupling_size_MHz": 0.199, "highest_NQR_line_MHz": 0.151}, "H8": {"Vzz_1e21_V_per_m2": 2.76, "asymmetry": 0.08, "isotope": "2H", "quadrupole_coupling_size_MHz": 0.191, "highest_NQR_line_MHz": 0.147}, "H9": {"Vzz_1e21_V_per_m2": 2.87, "asymmetry": 0.04, "isotope": "2H", "quadrupole_coupling_size_MHz": 0.198, "highest_NQR_line_MHz": 0.151}, "H10": {"Vzz_1e21_V_per_m2": 3.55, "asymmetry": 0.08, "isotope": "2H", "quadrupole_coupling_size_MHz": 0.245, "highest_NQR_line_MHz": 0.189}, "H11": {"Vzz_1e21_V_per_m2": 3.09, "asymmetry": 0.12, "isotope": "2H", "quadrupole_coupling_size_MHz": 0.213, "highest_NQR_line_MHz": 0.166}, "H12": {"Vzz_1e21_V_per_m2": 2.91, "asymmetry": 0.04, "isotope": "2H", "quadrupole_coupling_size_MHz": 0.201, "highest_NQR_line_MHz": 0.153}, "H13": {"Vzz_1e21_V_per_m2": 2.76, "asymmetry": 0.04, "isotope": "2H", "quadrupole_coupling_size_MHz": 0.19, "highest_NQR_line_MHz": 0.145}, "H14": {"Vzz_1e21_V_per_m2": 2.72, "asymmetry": 0.03, "isotope": "2H", "quadrupole_coupling_size_MHz": 0.188, "highest_NQR_line_MHz": 0.143}, "Zn1": {"Vzz_1e21_V_per_m2": -2.09, "asymmetry": 0.58, "isotope": "67Zn", "quadrupole_coupling_size_MHz": 6.16, "highest_NQR_line_MHz": 1.75}, "Zn2": {"Vzz_1e21_V_per_m2": 3.61, "asymmetry": 0.41, "isotope": "67Zn", "quadrupole_coupling_size_MHz": 10.6, "highest_NQR_line_MHz": 3.09}, "C1": {"Vzz_1e21_V_per_m2": 1.79, "asymmetry": 0.15}, "C2": {"Vzz_1e21_V_per_m2": -3.14, "asymmetry": 0.35}, "C3": {"Vzz_1e21_V_per_m2": 2.69, "asymmetry": 0.44}, "C4": {"Vzz_1e21_V_per_m2": 3.42, "asymmetry": 0.1}, "C5": {"Vzz_1e21_V_per_m2": 3.62, "asymmetry": 0.44}, "C6": {"Vzz_1e21_V_per_m2": 3.29, "asymmetry": 0.09}, "C7": {"Vzz_1e21_V_per_m2": -3.16, "asymmetry": 0.78}, "C8": {"Vzz_1e21_V_per_m2": 3.95, "asymmetry": 0.18}, "C9": {"Vzz_1e21_V_per_m2": -2.42, "asymmetry": 0.04}, "C10": {"Vzz_1e21_V_per_m2": -2.21, "asymmetry": 0.11}, "C11": {"Vzz_1e21_V_per_m2": 3.3, "asymmetry": 0.09}, "C12": {"Vzz_1e21_V_per_m2": 3.49, "asymmetry": 0.12}, "C13": {"Vzz_1e21_V_per_m2": 3.72, "asymmetry": 0.33}, "C14": {"Vzz_1e21_V_per_m2": 2.71, "asymmetry": 0.44}, "C15": {"Vzz_1e21_V_per_m2": 1.06, "asymmetry": 0.48}, "O1": {"Vzz_1e21_V_per_m2": -12.5, "asymmetry": 0.74, "isotope": "17O", "quadrupole_coupling_size_MHz": 7.76, "highest_NQR_line_MHz": 2.14}, "O2": {"Vzz_1e21_V_per_m2": 12.3, "asymmetry": 0.63, "isotope": "17O", "quadrupole_coupling_size_MHz": 7.59, "highest_NQR_line_MHz": 2.14}, "O3": {"Vzz_1e21_V_per_m2": -11.8, "asymmetry": 0.8, "isotope": "17O", "quadrupole_coupling_size_MHz": 7.33, "highest_NQR_line_MHz": 2.0}, "O4": {"Vzz_1e21_V_per_m2": -11.7, "asymmetry": 0.84, "isotope": "17O", "quadrupole_coupling_size_MHz": 7.26, "highest_NQR_line_MHz": 1.97}, "O5": {"Vzz_1e21_V_per_m2": -11.3, "asymmetry": 0.57, "isotope": "17O", "quadrupole_coupling_size_MHz": 7.0, "highest_NQR_line_MHz": 1.99}, "O6": {"Vzz_1e21_V_per_m2": 13.9, "asymmetry": 0.4, "isotope": "17O", "quadrupole_coupling_size_MHz": 8.6, "highest_NQR_line_MHz": 2.5}, "O7": {"Vzz_1e21_V_per_m2": -10.2, "asymmetry": 0.88, "isotope": "17O", "quadrupole_coupling_size_MHz": 6.34, "highest_NQR_line_MHz": 1.71}}}, "structure": {"cell": {"a": 8.074, "b": 9.762, "c": 11.352, "alpha": 107.94, "beta": 91.18, "gamma": 114.52}, "sites": [["N", "2i", 0.1783, 0.6035, 0.1887], ["H", "2i", 0.0592, 0.4674, 0.3007], ["H", "2i", 0.0961, 0.4621, 0.7963], ["H", "2i", 0.135, 0.3124, 0.9305], ["H", "2i", 0.1666, 0.947, 0.3235], ["H", "2i", 0.1836, 0.4025, 0.5517], ["H", "2i", 0.2149, 0.4121, 0.213], ["H", "2i", 0.2574, 0.9319, 0.5297], ["H", "2i", 0.3021, 0.5909, 0.3474], ["H", "2i", 0.2635, 0.228, 0.374], ["H", "2i", 0.2933, 0.18, 0.1495], ["H", "2i", 0.3642, 0.1927, 0.0294], ["H", "2i", 0.3966, 0.2808, 0.8837], ["H", "2i", 0.44, 0.2831, 0.7332], ["H", "2i", 0.4689, 0.5343, 0.1379], ["Zn", "1a", 0, 0, 0], ["Zn", "2i", 0.3556, 0.9069, 0.8753], ["C", "2i", -0.0033, 0.6884, 0.0901], ["C", "2i", 0.0158, 0.606, 0.1635], ["C", "2i", 0.0518, 0.993, 0.6149], ["C", "2i", 0.0933, 0.9681, 0.4009], ["C", "2i", 0.1056, 0.9818, 0.7374], ["C", "2i", 0.1449, 0.9613, 0.5153], ["C", "2i", 0.1483, 0.7746, 0.0422], ["C", "2i", 0.1899, 0.5128, 0.2678], ["C", "2i", 0.3194, 0.7701, 0.0693], ["C", "2i", 0.3303, 0.6804, 0.1409], ["C", "2i", 0.3217, 0.4442, 0.5289], ["C", "2i", 0.3657, 0.3471, 0.4303], ["C", "2i", 0.4123, 0.7067, 0.7037], ["C", "2i", 0.4565, 0.5983, 0.5989], ["C", "2i", 0.5003, 0.3387, 0.8331], ["O", "2i", 0.0008, 0.9883, 0.8176], ["O", "2i", 0.141, 0.8564, 0.9724], ["O", "2i", 0.2524, 0.9675, 0.7502], ["O", "2i", 0.2638, 0.2013, 0.0749], ["O", "2i", 0.2559, 0.6573, 0.7355], ["O", "2i", 0.4609, 0.8516, 0.0211], ["O", "2i", 0.4633, 0.1502, 0.2399]], "relaxed_in": "r²SCAN+rVV10", "starting_structure": "a measured one from the Crystallography Open Database"}, "ground_state": {"method": "r²SCAN+rVV10", "program": "dft", "energy_above_hull_meV_per_atom": 156, "magnetic_order": "none"}, "notes_on_the_results": {"notes": ["By Löwdin's projections, N's p orbital along the axis of Vzz holds 1.43 electrons, and the two across it 1.20 each on average. These counts move charge from anions to cations, so they compare only between sites with like neighbours, and to about 0.03 electron. In our tests such counts followed large changes of a gradient, but not always those of about 10%.", "Where the asymmetry is near 1, Vzz's sign and axis say little."]}, "run_times": {"this_property": ["r²SCAN+rVV10 single point with electric field gradients (77 atoms, 60 k-points): 40 s on 16 vCPUs (AMD EPYC).", "r²SCAN+rVV10 single point (77 atoms, 60 k-points): 54 s on 16 vCPUs (AMD EPYC).", "Together these used 25 vCPU-minutes."]}}